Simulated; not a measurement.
{"formula": "In2SeS2", "space_group": "P-3m1", "property": "one free layer's structure and bands, and the energy to peel it off the crystal", "method": {"name": "r²SCAN+rVV10, with HSE06 for the gap that is marked so", "program": "dft", "known_error": "In our tests its exfoliation energies lay within the wide scatter of measurements for three crystals and 35% under the one measurement for a fourth, the gaps of 11 monolayers were on average a fifth narrower than tunnelling spectra give on a substrate (which itself narrows them), and the ionisation energies of three dichalcogenides were within 0.15 eV of the usual values on a substrate, so that with the narrow gaps their affinities came out 0.4 to 0.6 eV too large, while wide-gap BN's ionisation energy was 1.5 eV too small. Those tests were all without HSE06."}, "notes": ["The layer's values leave out spin–orbit coupling.", "The shortest contact between the crystal's layers is S–S.", "The layer was relaxed with about 14 Å of vacuum between its images, keeping its symmetry, and wasn't tested for distortions or unstable vibrations. Its cell is converged to about 0.3% by its stress, with any steps made between relaxations in fixed cells.", "The space group and the ground state are the bulk crystal's, as are the sizes of the errors in the later notes, though their warnings about the method hold for the layer too."], "caution": "Some of these results are doubtful; see the notes after them.", "structure": {"free_layer": {"layer_group_in_its_standard_setting": "p-3m1", "cell": {"a": 3.846, "b": 3.846, "gamma": 120.0}, "columns": ["element", "x", "y", "height_Å"], "atoms": [["In", 0.3333, 0.6667, -1.884], ["In", 0.6667, 0.3333, 1.884], ["Se", 0.0, 0.0, 0.0], ["S", 0.6667, 0.3333, -3.089], ["S", 0.3333, 0.6667, 3.089]], "relaxed_in": "r²SCAN+rVV10"}, "bulk_crystal": {"cell": {"a": 3.854, "c": 9.186}, "sites": [["In", "2d", "1/3", "2/3", 0.2049], ["Se", "1a", 0, 0, 0], ["S", "2d", "1/3", "2/3", 0.6649]], "relaxed_in": "r²SCAN+rVV10", "starting_structure": "a calculated one from the Alexandria database"}}, "values": {"exfoliation_energy_meV_per_Å2": 16.5, "exfoliation_energy_meV_per_atom": 42, "exfoliation_energy_from_a_better_stacking_meV_per_Å2": 17.5, "layer_band_gap_eV": 1.05, "layer_gap_is_direct": false, "layer_least_direct_gap_eV": 1.29, "layer_valence_top_at": "a point 0.2 of the way from Γ to M", "layer_conduction_bottom_at": "M", "layer_band_gap_hse06_eV": 1.39, "layer_ionisation_energy_eV": 6.91, "layer_electron_affinity_eV": 5.85, "layer_magnetic_order": "none", "layer_thickness_between_outermost_nuclei_Å": 6.18, "layer_strain_when_freed_percent": -0.2, "layer_spacing_in_the_crystal_Å": 9.19, "shortest_contact_between_layers_Å": 3.76}, "ground_state": {"method": "r²SCAN+rVV10", "program": "dft", "energy_above_hull_meV_per_atom": 35, "magnetic_order": "none"}, "notes_on_the_results": {"notes": ["By an estimate from runs of rigid layers, the crystal would gain 1.0 meV/Å² by sliding its layers to another stacking.", "Where the edges lie is less sure than the gap, since other valleys may come close.", "In HSE06, by the DFT code, at the same positions and without spin–orbit coupling, the layer's gap is 1.39 eV, indirect by 0.27 eV. The crystal's gap in HSE06 is 1.05 eV.", "The remaining notes are on the crystal's structure and ground state.", "The crystal's relaxation moved far from the starting structure.", "The crystal's relaxation began in space group C2/m with 10 atoms in the primitive cell, and ended within 0.03 Å of the higher symmetry of space group P-3m1.", "At its size, the gap in r²SCAN+rVV10 is typically 20 to 40% too narrow, by our tests, and can be under half the real one."]}, "run_times": {"this_property": ["r²SCAN+rVV10 single point, 7 runs (5 atoms): from 4 s to 13 s (both of those: 256 k-points) on 4 vCPUs (AMD EPYC), summing to 49 s.", "r²SCAN+rVV10 relaxation in a fixed cell, 3 runs (5 atoms, 64 k-points, cell with vacuum): from 9 s to 10 s (both of those: 5 steps) on 4 vCPUs (AMD EPYC), summing to 28 s.", "r²SCAN+rVV10 single point with band energies, 3 runs (5 atoms, 36 k-points, cell with vacuum): from 9 s (bands at 58 k-points) to 13 s (bands at 69 k-points) on 4 vCPUs (AMD EPYC), summing to 32 s.", "HSE06 single point with band energies, 2 runs (5 atoms): 15 s (98 k-points, bands at 4 k-points, cell with vacuum) and 16 s (144 k-points, bands at 3 k-points) on 16 vCPUs.", "Together these used 16 vCPU-minutes."]}}